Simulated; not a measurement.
{"material": "amorphous Hf₆₀Y₃₄Nb₆ oxide", "nominal_atomic_percent": {"Hf": 20.98, "Nb": 2.1, "O": 65.03, "Y": 11.89}, "how_its_cells_were_made": "The learned potential PET-MAD-S 1.6 cooled 6 melts of about 100 atoms (starting temperature 4200 to 4500 K) at 93 to 300 K/ps, with its pressure corrected to DFT's, to 45% of their starting temperature, and then to 300 K in a few ps. VASP, in r²SCAN+rVV10 without spin, then relaxed each glass's atoms and volume at 0 K. Springs kept the hot anions from pairing. So fast a quench leaves more disorder than a real glass has, and the composition may really crystallise or unmix.", "cell": "Number 1 of 6. One cell's values scatter about the glass's.", "atoms_in_the_cell": {"Hf": 21, "Nb": 2, "O": 65, "Y": 12}, "structure": {"method": "A learned potential's quench, last relaxed in r²SCAN+rVV10 by our DFT code.", "cubic_cell_side_angstrom": 10.937, "positions_angstrom": {"Hf": [[4.3, 9.17, 8.44], [2.14, 8.08, 3.15], [5.03, 4.72, 9.93], [8.54, 6.75, 4.28], [0.54, 5.65, 4.81], [10.39, 4.38, 10.42], [7.59, 5.83, 0.76], [3.27, 7.0, 6.09], [2.08, 2.82, 10.54], [9.09, 5.6, 7.35], [2.05, 4.42, 7.6], [10.33, 2.7, 6.75], [2.03, 2.17, 4.56], [9.36, 7.95, 9.67], [7.53, 3.11, 8.31], [0.49, 8.03, 7.13], [4.75, 3.97, 5.07], [1.72, 0.23, 1.87], [7.31, 9.87, 3.65], [6.86, 9.81, 0.41], [9.9, 9.05, 1.76]], "Nb": [[1.53, 9.04, 10.52], [7.47, 2.48, 0.9]], "O": [[8.27, 1.99, 10.19], [8.23, 8.06, 0.61], [9.17, 8.6, 3.59], [6.28, 0.93, 0.97], [3.51, 6.77, 2.37], [9.12, 6.0, 10.38], [3.13, 0.45, 3.38], [5.82, 2.94, 9.44], [10.92, 4.67, 6.62], [7.76, 5.84, 5.8], [2.62, 2.23, 8.74], [4.43, 7.27, 7.71], [6.34, 4.0, 0.83], [0.08, 9.16, 9.02], [1.48, 7.54, 5.14], [7.2, 5.13, 8.34], [10.33, 9.59, 6.52], [5.98, 6.32, 10.7], [4.98, 6.08, 5.18], [2.7, 5.02, 5.56], [3.85, 2.08, 5.62], [3.97, 4.49, 8.19], [1.43, 2.65, 6.51], [3.49, 4.26, 0.17], [8.91, 4.05, 0.97], [3.47, 3.31, 3.4], [6.01, 3.17, 3.8], [2.41, 9.24, 1.36], [10.42, 1.06, 7.88], [7.31, 6.28, 2.68], [5.84, 0.31, 4.13], [9.52, 3.78, 8.65], [8.39, 9.93, 9.75], [9.91, 1.98, 4.96], [5.91, 9.32, 7.11], [0.11, 2.32, 10.59], [1.21, 4.46, 9.41], [3.9, 0.05, 7.57], [3.75, 8.48, 4.47], [0.61, 9.53, 3.09], [0.66, 1.41, 3.06], [2.89, 1.63, 1.02], [8.2, 7.78, 7.97], [8.25, 2.12, 2.57], [5.44, 9.59, 10.02], [10.46, 6.72, 8.42], [1.01, 6.47, 2.93], [6.88, 8.18, 4.71], [10.93, 10.54, 0.81], [6.04, 9.11, 2.14], [8.26, 10.82, 5.15], [5.94, 3.36, 6.52], [1.03, 3.87, 3.93], [1.83, 10.81, 9.95], [8.48, 3.51, 6.49], [1.66, 0.29, 5.47], [7.15, 1.25, 7.44], [2.87, 8.17, 9.73], [2.42, 9.0, 7.14], [9.72, 5.2, 3.78], [0.75, 4.17, 1.1], [10.93, 7.95, 0.34], [1.86, 6.42, 7.44], [8.39, 10.39, 1.9], [10.07, 6.9, 5.81]], "Y": [[10.52, 10.7, 4.71], [5.38, 7.29, 3.23], [7.97, 10.12, 7.31], [7.45, 2.05, 5.11], [10.21, 3.26, 2.75], [3.98, 10.55, 5.32], [1.63, 0.31, 7.68], [10.03, 0.54, 9.96], [4.77, 1.67, 2.58], [4.64, 2.07, 7.79], [6.39, 7.09, 6.88], [2.46, 4.87, 2.17]]}}, "density": {"method": "The volume that VASP's r²SCAN+rVV10 gave after the learned potential's quench.", "known_error": "It was 4% from the measured density (root mean square) in 45 oxide glasses and dense films.", "g_per_cm3": 7.67}, "thermal_conductivity": {"method": "Calculated by the harmonic theory of Allen and Feldman, in r²SCAN+rVV10 without spin, by our plane-wave PAW DFT code. That relaxed the cell's atoms again at its volume, to 0.003 eV/Å, and found its force constants by perturbation theory, at 500 eV and Γ. They were interpolated to 4×4×4 wavevectors, with the long-ranged forces of the Born charges. A mode's diffusivity sums its couplings to the others by the heat flux, and we gave that sum's delta function a Gaussian's standard deviation of 1.1 meV, which is four spacings of the lower half of the modes. The modes have Bose–Einstein statistics, and the structure is frozen at every temperature. Anharmonicity, the long free paths of sound waves, any electrons' heat and a film's interfaces are left out.", "known_error": "It usually reads low, and it failed its check on films. For about 55 bulk oxide glasses at room temperature, it gave a median 0.8 of the measured value, and 0.65 to 1.1 for eight in ten. About a quarter of those were measured as diffusivities, which we multiplied by our own heat capacities. For 19 oxide and nitride films the median was 0.8 too, but that range was 0.5 to 1.6, and it predicted the changes between one laboratory's films no better than assuming none. In–Zn and In–Ga–Zn oxides read 0.45 to 0.75, and no oxide of Hf or Zr could be checked. Other temperatures are nearly unchecked, and the cold values can be much lower still, as Si₃N₄'s was at 100 K.", "at_300_k_w_per_m_k": 0.781, "along_x_y_and_z_at_300_k_w_per_m_k": [0.833, 0.746, 0.763], "by_temperature_w_per_m_k": {"100 K": 0.389, "150 K": 0.536, "200 K": 0.646, "250 K": 0.725, "300 K": 0.781, "400 K": 0.85, "500 K": 0.888, "600 K": 0.911}}, "dielectric_response": {"method": "Perturbation theory in r²SCAN+rVV10 by our DFT code, on a shifted 2×2×2 mesh, with the ions' part from the harmonic modes at Γ. One soft mode can dominate that part in a cell.", "known_error": "These weren't themselves checked against measurements. In 356 oxide cells both constants were a median 2% above those of a method in VASP, whose static constant erred by about 25% against measured oxides. That one was 1.6 to 1.8 times too high for five of nine films with much La or Zr, and only 0.4 to 0.6 of the four highest measured constants, those of Nb₂O₅, SrTa₂O₆, LaLuO₃ and a bismuth borate.", "electronic_dielectric_constant": 4.17, "static_dielectric_constant": 18.5, "mean_born_charges_e": {"Hf": 4.81, "Nb": 5.09, "O": -2.43, "Y": 3.88}}, "notes_on_the_results": {"remarks": ["1 of the 6 melts showed Bragg peaks at first, and ended amorphous only when cooled again, faster."]}, "run_times": ["r²SCAN+rVV10 relaxation, perturbation theory with a field and Allen–Feldman sums in our DFT code (100 atoms): 930 s on 16 vCPUs (AMD EPYC)."]}